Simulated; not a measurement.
{"formula": "Ti3In", "space_group": "Pm-3m", "property": "magnetic ordering temperature, exchange couplings and magnons", "method": {"name": "r²SCAN linear response, with a classical Monte Carlo", "program": "The DFT code and UppASD 6.0.2"}, "notes": ["The spins are turned slightly, with all the electrons free to relax, and the energy is mapped on E = −Σ J e·e over pairs of unit vectors, so a positive J favours parallel spins.", "The Curie–Weiss temperature is much rougher than an ordering temperature, and can have the wrong sign where couplings compete.", "A coupling's neighbours are the number of such pairs that an atom of its first site has, on average.", "The remaining notes are on the crystal's structure and ground state.", "r²SCAN can give a metal moments that are too large, or that the real one lacks, and can choose the wrong order."], "caution": "Some of these results are doubtful; see the notes after them.", "values": {"curie_temperature_K": 435, "mean_field_temperature_K": 659, "curie_weiss_temperature_K": 659, "model_keeps_the_order": true, "magnon_bandwidth_meV": 414, "spin_wave_stiffness_meV_Å2": 149, "exchange_stiffness_pJ_per_m": 3.7, "mean_spins_with_what_they_induce_μB": {"Ti": 1.55}, "chief_couplings": [{"pair": "Ti–Ti", "distance_Å": 2.98, "neighbours": 8, "J_meV": 19.9}, {"pair": "Ti–Ti", "distance_Å": 4.21, "neighbours": 4, "J_meV": -6.8}, {"pair": "Ti–Ti", "distance_Å": 4.21, "neighbours": 2, "J_meV": 4.1}, {"pair": "Ti–Ti", "distance_Å": 5.16, "neighbours": 16, "J_meV": 5.2}, {"pair": "Ti–Ti", "distance_Å": 5.96, "neighbours": 4, "J_meV": -9.2}, {"pair": "Ti–Ti", "distance_Å": 5.96, "neighbours": 8, "J_meV": 3.4}, {"pair": "Ti–Ti", "distance_Å": 6.66, "neighbours": 16, "J_meV": -0.8}, {"pair": "Ti–Ti", "distance_Å": 7.3, "neighbours": 8, "J_meV": -2.0}, {"pair": "Ti–Ti", "distance_Å": 8.43, "neighbours": 2, "J_meV": 2.4}, {"pair": "Ti–Ti", "distance_Å": 8.43, "neighbours": 4, "J_meV": 0.2}]}, "structure": {"cell": {"a": 4.213}, "sites": [["Ti", "3c", 0, 0.5, 0.5], ["In", "1a", 0, 0, 0]], "relaxed_in": "r²SCAN", "starting_structure": "a calculated one from the Open Quantum Materials Database"}, "ground_state": {"method": "r²SCAN", "program": "dft", "energy_above_hull_meV_per_atom": 0, "magnetic_order": "ferromagnetic"}, "notes_on_the_results": {"notes": ["In this calculation it is a metal. The moment on In (0.17 μB) counts as induced, and not as a spin. Induced moments are by Hirshfeld's partitioning.", "All of one atom's couplings add up to: Ti +170 meV. The model fades them out between 12 and 24 Å, and each sum is of the faded ones, though the chief couplings are given whole.", "In the model this order is stable against every small turn, so no spiral, canting or other order lies lower.", "Couplings that oppose this order cancel 47% of those that favour it. The Monte Carlo's figure is sensitive to errors in that share.", "The magnons are from linear spin-wave theory without anisotropy. The higher magnons would be broadened by the electrons' spin flips.", "The response is on a k-mesh of 1,372 points, with a smearing of 0.1 eV.", "A metal's distant couplings converge slowly. In our test on 142 metals of up to 16 atoms, by the force theorem, a k-mesh 1.5 times as fine, with the couplings faded out by 36 Å, changed the mean-field temperature by a median 1%. It changed those stiffnesses and magnon speeds that we would give as values by a median 3%, and one in ten by over 14%, and it reversed the order's stability against small turns in 9 of the metals."]}, "run_times": {"this_property": ["r²SCAN single point (4 atoms, 256 k-points, spin-polarised, light settings): 4 s on 4 vCPUs (AMD EPYC).", "r²SCAN single point with exchange couplings (4 atoms, 1,372 k-points, spin-polarised): 7.6 min on 4 vCPUs (Intel Xeon).", "UppASD, classical Heisenberg Monte Carlo temperature scan with the model's ground state and spin waves (3 spins and 3,429 couplings per cell, supercells of some thousands of spins): 6.7 min on 4 vCPUs (AMD EPYC).", "Together these used 57 vCPU-minutes."]}}